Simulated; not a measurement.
{"formula": "Ta2O3(SeO4)2", "space_group": "R-3m", "property": "effective masses", "method": {"name": "r²SCAN+rVV10 without spin–orbit coupling or phonons, as the bare bands' conductivity masses, averaged over each edge's carriers at 300 K", "program": "The DFT code and BoltzTraP2 26.3.1", "known_error": "We have no test on bands as narrow as its holes', whose masses depend strongly on the functional, and whose real carriers often hop as small polarons, while in our tests the electrons' masses of 12 semiconductors were 8% off HSE06's."}, "notes": ["A carrier's mass is the harmonic mean over directions.", "The distance to the next band is the least at one k-point, among the states within 0.1 eV of the edge.", "Spin–orbit coupling on its heavy atoms can change the masses markedly.", "Values are capped at 50 mₑ. A heavier mass is only rough, and the interpolation's noise can make it far too light.", "Coordinates of k are in the reciprocal axes of the conventional cell.", "The remaining notes are on the crystal's structure and ground state.", "In a wide-gap oxide of Ti, V, Nb, Ta, Mo or W, the gap in r²SCAN+rVV10 is typically 0 to 15% below the measured edge of absorption, by our tests."], "caution": "Some of these results are doubtful; see the notes after them.", "structure": {"cell": {"a": 5.44, "c": 24.887}, "sites": [["Ta", "6c", 0, 0, 0.1246], ["Se", "6c", 0, 0, 0.3822], ["O", "6c", 0, 0, 0.3184], ["O", "9d", 0.5, 0, 0.5], ["O", "18h", 0.1619, 0.8381, 0.5923]], "relaxed_in": "r²SCAN+rVV10", "starting_structure": "a calculated one, made by putting other elements into a structure from the Materials Project or the Crystallography Open Database and relaxing it with the learned potential PET-OMat"}, "values": {"electron_mass_mₑ": 0.77, "electron_masses_by_direction_mₑ": {"in the ab plane": 0.51, "along c": "over 50"}, "electron_density_of_states_mass_mₑ": 1.6, "effective_density_of_conduction_states_at_300_K_per_cm3": 5.1e+19, "conduction_bottom_at": "Γ", "distance_to_the_next_conduction_band_eV": 0.28, "hole_mass_mₑ": 3.5, "hole_masses_by_direction_mₑ": {"in the ab plane": 2.5, "along c": 21}, "hole_density_of_states_mass_mₑ": 18, "effective_density_of_valence_states_at_300_K_per_cm3": 1.9e+21, "valence_top_at": "zone-boundary point k = (0, 0, 1.5)", "distance_to_the_next_valence_band_eV": 0.0}, "ground_state": {"method": "r²SCAN+rVV10", "program": "dft", "energy_above_hull_meV_per_atom": 37, "magnetic_order": "none"}, "notes_on_the_results": {"notes": ["Electrons, whose edge lies at Γ: 0.51 mₑ in the ab plane and 130 along c, with a harmonic mean of 0.77. Their density-of-states mass, with all bands and valleys, is 1.60 mₑ. At the edge's own wavevector, the next band lies 0.40 eV higher. Among the states within 0.1 eV of the edge, that vertical distance falls to about 0.28 eV.", "The valence band comes within 0.02 eV of its top at Γ too.", "Three bands meet at the valence top.", "With spin–orbit coupling the conduction bottom is at the zone-boundary point k = (0, 0, 1.5), so the electrons' masses may differ from these."]}, "run_times": {"this_property": ["r²SCAN+rVV10 single point with band energies, 2 runs (15 atoms, 49 k-points): 10 s (bands at 35 k-points) and 10 s (bands at 1 k-point) on 4 vCPUs (AMD EPYC).", "r²SCAN+rVV10 single point with band energies, 5 runs (15 atoms, 49 k-points): from 10 s (bands at 133 k-points) to 13 s (bands at 202 k-points) on 16 vCPUs (AMD EPYC), summing to 58 s.", "BoltzTraP2, band interpolation and Boltzmann transport (15 atoms, 9 bands, 598 irreducible k-points): 19 s on 4 vCPUs (Intel Xeon).", "Together these used 18 vCPU-minutes."]}}